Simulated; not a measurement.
{"formula": "Cr2TiO5", "space_group": "Cmcm", "property": "orbital make-up of the electronic states", "method": {"name": "r²SCAN+U (U = 1 eV on Cr and 1.4 eV on Ti), with Löwdin's projections of the states", "program": "our DFT code", "known_error": "In our tests on eleven compounds of Cr to Ni, VASP's U, which acts on other orbitals than our DFT code's, gave the d states 1 to 9 points more of the valence edge, in one made the lowest empty state another band's, and moved the d states' centre up by up to 0.4 eV and the anion's p down by up to 0.6 in the five where those were compared, while another choice of orbitals often changes a share by 10 to 60% of itself."}, "notes": ["Our DFT code projects the states on free atoms' orbitals, made orthogonal by Löwdin's method, and our own script averages over energy, so counts and shares are approximate.", "A shell's centre is the mean energy of the middle 80% of its filled states, over all its element's atoms, and its marks are the means around their 10% and 90% points. Its count includes its share of the bonds, so a formally empty shell has one too.", "What a shell has below the lowest energy that is counted, as in the 2s bands of N, O and F, is left out, so its count can be short.", "Energies are from the valence-band top, and states are counted down to −12 eV. A shell may have gaps between its marks, so its centre is a mean and needn't be a level. Weight in a distant band can pull a mark far out, and the centre too.", "The U lowers the filled states of the shell that it acts on and raises the empty ones, so these figures depend on its size.", "The shares of the highest filled and the lowest empty state are means over any states that are degenerate with them. Those within 0.3 eV can differ, since a flatter band nearby can outweigh that state.", "The rest of the states lies in shells that aren't named, such as most elements' outer s, or in no orbital, as between the atoms. Most metals' empty p shells aren't projected on, so their neighbours' counts and shares take in part of that weight.", "The remaining notes are on the crystal's structure and ground state.", "In our tests on oxides, the gap in r²SCAN with a U missed measured ones by 0.5 eV on average, and was about as often too wide as too narrow.", "r²SCAN+U can choose the wrong magnetic order, or give one to a crystal that really has none."], "structure": {"cell": {"a": 3.831, "b": 9.549, "c": 9.668}, "sites": [["Cr", "8f", 0, 0.1431, 0.0583], ["Ti", "4c", 0, 0.8094, 0.25], ["O", "4c", 0, 0.2436, 0.25], ["O", "8f", 0, 0.0501, 0.6199], ["O", "8f", 0, 0.314, 0.5685]], "relaxed_in": "r²SCAN+U (U = 1 eV on Cr and 1.4 eV on Ti)", "starting_structure": "a calculated one from the Open Quantum Materials Database"}, "values": {"filled_shells": {"Cr 3d": {"electrons_per_atom": 4.1, "centre_eV": -2.83, "lower_mark_eV": -6.0, "upper_mark_eV": -0.7}, "Ti 3d": {"electrons_per_atom": 1.9, "centre_eV": -4.83, "lower_mark_eV": -6.3, "upper_mark_eV": -1.9}, "O 2p": {"electrons_per_atom": 5.0, "centre_eV": -4.29, "lower_mark_eV": -6.2, "upper_mark_eV": -2.2}}, "shares_within_0.3_eV_of_the_valence_band_top_percent": {"Cr 3d": 50, "O 2p": 39, "Ti 3d": 9, "the rest": 2}, "shares_within_0.3_eV_of_the_conduction_band_bottom_percent": {"Ti 3d": 70, "Cr 3d": 15, "O 2p": 11, "the rest": 3}, "shares_of_the_highest_filled_state_percent": {"Cr 3d": 45, "O 2p": 44, "Ti 3d": 9, "the rest": 2}, "shares_of_the_lowest_empty_state_percent": {"Ti 3d": 49, "Cr 3d": 40, "O 2p": 4, "the rest": 7}, "other_spins_edge_below_the_valence_band_top_eV": 1.97, "other_spins_edge_above_the_conduction_band_bottom_eV": 0.08, "top_and_bottom_have_opposite_spins": false}, "ground_state": {"method": "r²SCAN+U", "program": "our DFT code", "energy_above_hull_meV_per_atom": 43, "magnetic_order": "ferromagnetic"}, "notes_on_the_results": {"notes": ["The remaining notes are on the crystal's structure and ground state.", "The gap depends on the magnetic order: on the k-points of the final runs in r²SCAN+U, an order with opposed spins at +3.7 meV per Cr has a gap about 0.3 eV wider than the given order's."]}, "run_times": {"this_property": ["Our DFT code, r²SCAN+U single point with density of states (16 atoms, 147 k-points, 1,536-point k-mesh for the density of states, spin-polarised): 53 s on 16 vCPUs (AMD EPYC)."]}}